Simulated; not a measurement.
{"formula": "Cs2NaCrCl6", "space_group": "Fm-3m", "property": "Bader charges", "method": {"name": "r²SCAN+U+rVV10 (U = 1 eV on Cr), with Bader's analysis of the density", "program": "our DFT code", "known_error": "In our tests on over 100 crystals, our DFT code's and VASP's mean charges of an element differed by 0.01 e in the median, and by about 0.3 e at most, in perchlorates, where our DFT code's match a calculation with all the electrons."}, "notes": ["A Bader charge is not an oxidation state: in a salt it's usually smaller, and in an alloy it also counts how the atoms share the space.", "Our own script averages the atoms' charges, and gives any maximum of the density on a bond between two like atoms of a non-metal or metalloid to those atoms.", "The remaining notes are on the crystal's structure and ground state.", "In our tests on five chlorides and bromides, the gap in r²SCAN with a U was up to 1.5 eV too narrow.", "r²SCAN+U+rVV10 can choose the wrong magnetic order, or give one to a crystal that really has none."], "structure": {"cell": {"a": 10.213}, "sites": [["Cs", "8c", 0.25, 0.25, 0.25], ["Na", "4a", 0, 0, 0], ["Cr", "4b", 0.5, 0.5, 0.5], ["Cl", "24e", 0.2683, 0, 0]], "relaxed_in": "r²SCAN+U+rVV10 (U = 1 eV on Cr)", "starting_structure": "a calculated one from the Materials Project"}, "values": {"mean_charges_e": {"Cs": 0.87, "Na": 0.89, "Cr": 1.69, "Cl": -0.72}, "mean_basin_volumes_Å3": {"Cs": 35.1, "Na": 8.9, "Cr": 9.1, "Cl": 29.7}}, "ground_state": {"method": "r²SCAN+U+rVV10", "program": "our DFT code", "energy_above_hull_meV_per_atom": 0, "magnetic_order": "antiferromagnetic"}, "notes_on_the_results": {"notes": ["The remaining notes are on the crystal's structure and ground state.", "The spins lie 7.2 Å or more apart and hardly couple, so they would be paramagnetic at all but the lowest temperatures."]}, "run_times": {"this_property": ["Our DFT code, r²SCAN+U+rVV10 single point with Bader charges (20 atoms, 108 k-points, spin-polarised): 24 s on 16 vCPUs (AMD EPYC)."]}}